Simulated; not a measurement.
{"formula": "CuAlCl4", "space_group": "P-42c", "property": "point defect", "of": {"defect": "interstitial H"}, "method": {"name": "r²SCAN supercell at one k-point, searched from several starting structures in PBEsol, corrected for its size, and set against HSE06's band edges", "program": "VASP 6.6.1, with our DFT code for the band edges and the permittivity, and pydefect 0.10.1 for the correction", "known_error": "Hydrogen's levels were 0.07 eV from measured ones on average in eight semiconductors, though in wide gaps it came out deep where a shallow state is also seen; formation energies were 0.5 eV off for Schottky and Frenkel pairs, nearly all in halides, and a like calculation of neutral oxygen vacancies was 0.8 eV off."}, "notes": ["Charges from +1 to −1 were calculated, in a supercell of 48 atoms whose images lie 10.9 Å apart. There, at one mean-value k-point, away from Γ, VASP relaxed eleven defect structures with PBEsol, and then, with r²SCAN, the best at each charge that the defect held. A relaxation stops, often at its first step in the second functional, once it is predicted to gain under 4 meV more in the first or 8 meV in the second, and that gain is counted. One that runs out of steps may have up to 50 meV left. The size correction (after Kumagai and Oba) uses a static permittivity of 4.1 to 5.4 by axis.", "The remaining notes are on the crystal's structure and ground state.", "r²SCAN puts Cu's and Ag's filled d levels too high, so such a compound's gap is typically 1 to 2 eV too narrow, and can close."], "caution": "Some of these results are doubtful; see the notes after them.", "values": {"host_band_gap_eV": 4.49, "stable_charges": [1, 0, -1], "transition_levels": [{"charges": "+1/0", "above_valence_band_eV": 1.2, "below_conduction_band_eV": 3.29}, {"charges": "0/-1", "above_valence_band_eV": 2.21, "below_conduction_band_eV": 2.28}], "formation_energy_with_fermi_level_at_valence_band_top_eV": {"+1": 0.87, "0": 2.07, "-1": 4.28}, "formation_energy_with_fermi_level_in_mid_gap_eV": 2.03, "growth_for_these_energies": {"favours_the_defect": "most", "chemical_potentials_from_elements_at_0_K_eV": {"H": -0.71}, "in_equilibrium_with": ["H₂ gas at 1000 K and 1 bar"]}, "unpaired_electrons": {"+1": 0, "0": 1, "-1": 0}, "capture_of_a_carrier": {"charge_before": 0, "captures": "electron", "zero_phonon_line_eV": 2.28, "relaxation_energy_eV": 0.69, "mean_phonon_energy_meV": 86, "huang_rhys_factor": null, "classical_barrier_to_nonradiative_capture_eV": 0.92, "emission_peak_if_radiative_eV": 1.59, "emission_width_at_300_K_eV": 0.6}}, "structure": {"cell": {"a": 5.432, "c": 10.016}, "sites": [["Cu", "2e", 0, 0, 0], ["Al", "2b", 0.5, 0, 0.25], ["Cl", "8n", 0.2329, 0.2711, 0.6278]], "relaxed_in": "r²SCAN", "starting_structure": "a calculated one from the Materials Project"}, "ground_state": {"method": "r²SCAN", "program": "our DFT code", "energy_above_hull_meV_per_atom": 0, "magnetic_order": "none"}, "notes_on_the_results": {"notes": ["Aligned by the mean electrostatic potential, HSE06's valence-band top lies 1.21 eV below r²SCAN's, and its conduction-band bottom 0.23 eV above r²SCAN's, whose gap is 3.05 eV with the supercell's settings. Unless it is said below, a deep level stays put while those edges move, so its depth changes by that edge's shift.", "At a charge of +1, it has 1 Cl at 1.45 Å, and one Cu atom has moved 0.8 Å away from it. At a charge of 0, with one unpaired electron and 49% of the atoms' spin on one Cu, it has 1 Cu at 1.55 Å and 1 Al at 1.85 Å. At a charge of −1, it has 1 Cu at 1.59 Å and 1 Al at 1.66 Å.", "At a charge of 0 the defect can capture an electron from the conduction-band bottom, which frees 2.28 eV. The atoms then move, by 2.8 amu^½ Å in mass-weighted distance, and give 0.69 eV to phonons, so the emission peaks at 1.59 eV. Of that relaxation, 0.19 eV is the correction for the cell's size, mostly for the ions' polarisation beyond it. The motion and its forces are only those within the cell. By the forces that set off that motion, the phonons' mean energy is 86 meV, and so the Huang–Rhys factor is 8.0. That makes the band 0.57 eV wide at half its height in the cold, and 0.60 eV at 300 K. The two states' parabolas cross 0.92 eV up, which is the classical barrier to capture without light. Any error in HSE06's gap passes into these energies. Stiff modes rule the phonons' mean energy, and far softer ones the atoms' motion, so that Huang–Rhys factor can't be trusted. The electron is taken from its band's edge, though by this method it first traps itself in this crystal, by 0.64 eV, which would lower the zero-phonon line by as much. In our tests in GaN, this method's emission peaks were 0.15 to 0.9 eV too low.", "H₂ is taken as no richer than at 1000 K and 1 bar, and all else is at 0 K. Steam and hydrogen's other gaseous compounds are counted only as solids at 0 K, so in a crystal that hydrogen reduces easily the true formation energy is higher. With the Fermi level less than 0.21 eV below the conduction-band bottom its energy is below zero, so it would form until it had pushed the Fermi level back.", "The level (+1/0) lies inside r²SCAN's own valence band, and would leave the gap if it moved with that edge to HSE06's. Only its likeliest places were calculated, so a lower one may have been missed. Only the nearest neighbours are listed, so longer bonds may be left out. HSE06 often makes so wide a gap too narrow, by a few tenths of an eV or, in the widest, by over 2 eV, so levels may lie further from one edge or both than is given, and one just inside the true gap may be missed. The edges' error also passes into the formation energies of charged states, and of those with a shallow or localised carrier."]}, "run_times": {"this_property": ["Our DFT code, r²SCAN single point (12 atoms, 36 k-points): 6 s on 4 vCPUs (Intel Xeon 6975P-C).", "Our DFT code, HSE06 single point with band energies (12 atoms, 18 k-points, bands at 1 k-point): 29 s on 16 vCPUs (AMD EPYC).", "Our DFT code, r²SCAN single point with band energies (12 atoms, 64 k-points, bands at 4 k-points): 13 s on 4 vCPUs (AMD EPYC).", "Our DFT code, r²SCAN DFPT Γ-point phonons, permittivity and Born charges with their ground state (12 atoms, 36 k-points, further k-points of its own for the field's response): 62 s on 4 vCPUs (Intel Xeon 6975P-C).", "pydefect, finite-size charge corrections, 13 runs: 1 to 4 s each on 4 vCPUs, summing to 33 s.", "Its runs, timed or not, include those on the perfect crystal, and any on an element, but not those behind its hull of competing phases."]}}